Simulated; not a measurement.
{"formula": "MgSeO4", "space_group": "Cmcm", "property": "point defect", "of": {"defect": "S on O's site", "site": ["O", "8f", 0, 0.2444, 0.0406]}, "method": {"name": "r²SCAN supercell at one k-point, searched from several starting structures in PBEsol, corrected for its size, and set against HSE06's band edges", "program": "VASP 6.6.1, with our DFT code for the band edges and the permittivity, and pydefect 0.10.1 for the correction", "known_error": "This sort of defect wasn't checked systematically, but donors' levels deeper than 0.1 eV were 0.4 eV from measured ones on average, and anion vacancies' 0.6 eV, and localised holes were up to 0.8 eV too deep; formation energies were 0.5 eV off for Schottky and Frenkel pairs, nearly all in halides, and a like calculation of neutral oxygen vacancies was 0.8 eV off."}, "notes": ["The remaining notes are on the crystal's structure and ground state.", "The gap in r²SCAN is typically 20 to 30% too narrow, by our tests."], "caution": "Some of these results are doubtful; see the notes after them.", "structure": {"cell": {"a": 5.441, "b": 8.197, "c": 6.504}, "sites": [["Mg", "4a", 0, 0, 0], ["Se", "4c", 0, 0.3517, 0.25], ["O", "8f", 0, 0.2444, 0.0406], ["O", "8g", 0.2472, 0.4717, 0.25]], "relaxed_in": "r²SCAN", "starting_structure": "a calculated one from the Materials Project"}, "values": {"host_band_gap_eV": 5.34, "stable_charges": [2, 1, 0], "transition_levels": [{"charges": "+2/+1", "above_valence_band_eV": null, "below_conduction_band_eV": null}, {"charges": "+1/0", "above_valence_band_eV": 3.37, "below_conduction_band_eV": 1.97, "kind": "hole localised at the defect"}], "formation_energy_with_fermi_level_at_valence_band_top_eV": {"+4": 1.65, "+3": 2.18, "+2": 1.41, "+1": 3.71, "0": 7.08, "-2": 18.06}, "formation_energy_with_fermi_level_in_mid_gap_eV": 6.38, "growth_for_these_energies": {"chemical_potentials_from_elements_at_0_K_eV": {"S": -4.8, "O": -0.45}, "in_equilibrium_with": ["solid MgSeO₃ (structure by analogy)", "solid MgSO₄ from the Materials Project", "solid MgSe₂O₅ from the Materials Project"]}, "unpaired_electrons": {"+2": 0, "+1": 1, "0": 0}, "capture_of_a_carrier": {"charge_before": 1, "captures": "electron", "zero_phonon_line_eV": 1.97, "relaxation_energy_eV": 0.77, "mean_phonon_energy_meV": 71, "huang_rhys_factor": 10.9, "classical_barrier_to_nonradiative_capture_eV": 0.47, "emission_peak_if_radiative_eV": 1.2, "emission_width_at_300_K_eV": 0.59}}, "ground_state": {"method": "r²SCAN", "program": "our DFT code", "energy_above_hull_meV_per_atom": 0, "magnetic_order": "none"}, "notes_on_the_results": {"notes": ["Charges from +4 to −2 were calculated, in a supercell of 96 atoms whose images lie 10.9 Å apart. There, at one mean-value k-point, away from Γ, VASP relaxed 26 defect structures with PBEsol, and then, with r²SCAN, the best at each charge that the defect held. A relaxation stops, often at its first step in the second functional, once it is predicted to gain under 4 meV more in the first or 8 meV in the second, and that gain is counted. One that runs out of steps may have up to 50 meV left. The size correction (after Kumagai and Oba) uses a static permittivity of 5.5 to 9.4 by axis. Of two sites it is on the one that is lowest at a charge of 0, by 0.07 eV in PBEsol. Its other charges were started only there, and on another site its levels may differ.", "Aligned by the mean electrostatic potential, HSE06's valence-band top lies 0.88 eV below r²SCAN's, and its conduction-band bottom 0.48 eV above r²SCAN's, whose gap is 3.99 eV with the supercell's settings. Unless it is said below, a deep level stays put while those edges move, so its depth changes by that edge's shift.", "The level (+2/+1) isn't settled, since if the localised hole comes out too deep, it comes out too near the valence band. The crossing (+2/0) doesn't depend on that, and lies 2.84 eV above the valence-band top. At the level (+1/0) the hole is localised on and around one S (one with 2 O neighbours). Its energy is taken from the orbital that it empties, in the distorted cell with that orbital filled, since r²SCAN would spread it out, and moves with the valence-band top from r²SCAN to HSE06. No negative state was found to be stable in the gap (though the crossing (0/−2) lies only 0.15 eV inside the conduction band).", "At a charge of 0, it has 2 O at 1.61 Å, where O had 1 Se at 1.62 Å and 1 Mg at 2.02 Å (of which 1 Mg is now 3.11 Å away and 1 Se is now 2.97 Å away), and lies 1.8 Å off the site, and 2 O atoms have moved 2.5 to 2.9 Å off their sites. At a charge of +2, it has 3 O at 1.49 to 1.65 Å, where O had 1 Se at 1.62 Å and 1 Mg at 2.02 Å (of which 1 Mg is now 3.12 Å away and 1 Se is now 2.75 Å away), and lies 1.8 Å off the site, and 2 O atoms have moved 2.6 to 2.8 Å off their sites. At a charge of +1 the defect has the localised hole. 42% of its orbital is on one S, with 18% on one O and 15% on one Se nearby. The S's 2 bonds to O, of 1.61 Å, shorten by between 0.04 and 0.07 Å.", "At a charge of +4 it or the atoms near it can rearrange, but the best such structure that was found misses being stable by 0.24 eV where it comes nearest: it has 3 O at 1.44 to 1.67 Å, where O had 1 Se at 1.62 Å and 1 Mg at 2.02 Å (of which 1 Mg is now 3.66 Å away and 1 Se is now 3.34 Å away), and lies 1.6 Å off the site, and one Se atom has moved 1.6 Å off its site.", "By these energies the crystal can't form from O₂ at 1000 K and 1 bar (−1.10 eV for O), so the growth that needs the least of that gas is taken, whether or not it is the best.", "At a charge of +1 the defect can capture an electron from the conduction-band bottom, which frees 1.97 eV. The atoms then move, by 2.1 amu^½ Å in mass-weighted distance, and give 0.77 eV to phonons, so the emission peaks at 1.20 eV. Of that relaxation, 0.34 eV is the correction for the cell's size, mostly for the ions' polarisation beyond it. The motion and its forces are only those within the cell. By the forces that set off that motion, the phonons' mean energy is 71 meV, and so the Huang–Rhys factor is 11. That makes the band 0.55 eV wide at half its height in the cold, and 0.59 eV at 300 K. The two states' parabolas cross 0.47 eV up, which is the classical barrier to capture without light. Any error in HSE06's gap passes into these energies. Stiff modes rule the phonons' mean energy, so the Huang–Rhys factor is a lower bound. The electron is taken from its band's edge, though by this method it first traps itself in this crystal, by 0.80 eV, which would lower the zero-phonon line by as much. In our tests in GaN, this method's emission peaks were 0.15 to 0.9 eV too low.", "By this method a hole also traps itself in the perfect crystal, by 0.73 eV, so no more than the rest of its depth binds it to the defect.", "These numbers aren't settled, and are only for information. Counted from the valence-band top, the runs put the level (+2/+1) at 2.31 eV.", "The size correction reaches 4.2 eV, so the energy at a charge of +4 and +3 is less sure. An electron that might trap itself beside it wasn't sought. Only the nearest neighbours are listed, so longer bonds may be left out. HSE06 often makes so wide a gap too narrow, by a few tenths of an eV or, in the widest, by over 2 eV, so levels may lie further from one edge or both than is given, and one just inside the true gap may be missed. The edges' error also passes into the formation energies of charged states, and of those with a shallow or localised carrier."]}, "run_times": {"this_property": ["Our DFT code, r²SCAN single point (12 atoms, 60 k-points): 7 s on 4 vCPUs (AMD EPYC).", "Our DFT code, HSE06 single point with band energies (12 atoms, 45 k-points, bands at 2 k-points): 25 s on 16 vCPUs (AMD EPYC).", "Our DFT code, r²SCAN single point with band energies (12 atoms, 180 k-points, bands at 4 k-points): 11 s on 4 vCPUs (AMD EPYC).", "Our DFT code, r²SCAN DFPT Γ-point phonons, permittivity and Born charges with their ground state (12 atoms, 60 k-points, further k-points of its own for the field's response): 22 s on 16 vCPUs (AMD EPYC).", "pydefect, finite-size charge corrections, 31 runs: 2 to 4 s each on 4 vCPUs (AMD EPYC), summing to 86 s.", "Its runs, timed or not, include those on the perfect crystal, and any on an element, but not those behind its hull of competing phases."]}}